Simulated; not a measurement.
{"formula": "ScNiAs", "space_group": "F-43m", "property": "band gap under pressure", "method": {"name": "r²SCAN, from cells of slightly less and more volume with the shape and atoms relaxed, at 0 K", "program": "dft", "known_error": "In our tests of r²SCAN on nine mostly stiff crystals without moments, the gap's dE/d ln V was on average 1.0 eV from the measured one and its dE/dP 7 meV per GPa, though a soft crystal's error per GPa can be many times that."}, "caution": "Some of these results are doubtful; see the notes after them.", "structure": {"cell": {"a": 5.793}, "sites": [["Sc", "4a", 0, 0, 0], ["Ni", "4c", 0.25, 0.25, 0.25], ["As", "4b", 0.5, 0.5, 0.5]], "relaxed_in": "r²SCAN", "starting_structure": "a calculated one from the Open Quantum Materials Database"}, "values": {"gap_slope_with_pressure_meV_per_GPa": 4.5, "gap_slope_with_log_volume_eV": -0.58, "least_direct_gap_slope_with_log_volume_eV": -1.9, "hydrostatic_bulk_modulus_GPa": 127}, "ground_state": {"method": "r²SCAN", "program": "dft", "energy_above_hull_meV_per_atom": 7, "band_gap_eV": 0.58, "magnetic_order": "none"}, "notes_on_the_results": {"notes": ["With 2% less and more volume (steps of 0.02 in ln V), and the shape and atoms relaxed, the pressure changes by +2.65 and −2.43 GPa, which is a bulk modulus of 127 GPa.", "The r²SCAN gap changes by +12 meV when squeezed and by −11 meV when stretched, so dE/d ln V is −0.58 eV and dE/dP is 4.5 meV per GPa.", "The least direct gap changes by +38 meV when squeezed and by −38 meV when stretched, so its dE/d ln V is −1.90 eV and its dE/dP is 14.9 meV per GPa.", "A slope of under 1 eV in the volume is within the method's error, so even its sign is unsure.", "The remaining notes are on the crystal's structure and ground state.", "The crystal lies 7 meV per atom above another structure of this formula, one built by analogy with a form of ScNiP, in space group Pnma.", "At its size, the gap in r²SCAN is typically 20 to 40% too narrow, by our tests, and can be under half the real one."]}, "run_times": {"this_property": ["r²SCAN relaxation in a fixed cell, 3 runs (3 atoms, 9×9×9 k-mesh, 1 step): 6 to 7 s each on 4 vCPUs (Intel Xeon), summing to 20 s.", "r²SCAN single point with band energies, 3 runs (3 atoms, bands at 34 k-points): from 5 s (8×8×8 k-mesh) to 6 s (432 k-points) on 4 vCPUs (Intel Xeon), summing to 17 s.", "Together these used 2.5 vCPU-minutes."]}}